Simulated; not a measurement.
{"formula": "C14H15NO2", "space_group": "Aea2", "property": "spin–orbit splittings at the band edges", "method": {"name": "r²SCAN with spin–orbit coupling", "program": "dft", "known_error": "In our tests on 11 semiconductors with no atom heavier than tellurium, r²SCAN's split-off energies were typically 5% under the measured ones (in Carrier and Wei, arXiv:cond-mat/0403409), while its gaps are usually too narrow, and its spin splittings have had only one test against measurement (Sakano et al., arXiv:1205.3005)."}, "notes": ["The bands, and so the gap, were made self-consistent with spin–orbit coupling, with no atom moved.", "Coordinates of k are in the reciprocal axes of the conventional cell.", "The remaining notes are on the crystal's structure and ground state.", "In a crystal of molecules, the gap in r²SCAN+rVV10 was typically 35 to 45% narrower than by G₀W₀ in our tests."], "structure": {"cell": {"a": 7.049, "b": 26.672, "c": 6.025}, "sites": [["C", "8b", 0.0026, 0.1436, 0], ["C", "8b", 0.0055, 0.0469, 0.1832], ["C", "8b", 0.0792, 0.444, 0.4774], ["C", "8b", 0.0817, 0.3961, 0.3861], ["C", "8b", 0.0931, 0.2968, 0.2286], ["C", "8b", 0.0888, 0.1347, 0.2048], ["C", "8b", 0.0902, 0.087, 0.2953], ["H", "4a", 0, 0, 0.4532], ["H", "8b", 0.0428, 0.3192, 0.0882], ["H", "8b", 0.0688, 0.2574, 0.1943], ["H", "8b", 0.1488, 0.4744, 0.3894], ["H", "8b", 0.1511, 0.3904, 0.2278], ["H", "8b", 0.1579, 0.1656, 0.2897], ["H", "8b", 0.158, 0.0807, 0.4546], ["H", "8b", 0.2446, 0.3039, 0.2523], ["O", "8b", 0.0107, 0.1918, 0.9248], ["N", "4a", 0, 0, 0.2859]], "relaxed_in": "r²SCAN+rVV10", "starting_structure": "a measured one from the Crystallography Open Database"}, "values": {"r²SCAN_gap_without_the_coupling_eV": 2.66, "r²SCAN_gap_with_the_coupling_eV": 2.66, "valence_top_at": "zone-boundary point k = (0, 1, 0)", "conduction_bottom_at": "Γ", "valence_spin_splitting_meV": 0, "valence_spin_splitting_coefficient_α_eV_Å": "under 0.05", "conduction_spin_splitting_meV": 0, "conduction_spin_splitting_coefficient_α_eV_Å": "under 0.05"}, "ground_state": {"method": "r²SCAN+rVV10", "program": "dft", "energy_above_hull_meV_per_atom": 200, "magnetic_order": "none"}, "notes_on_the_results": {"notes": ["Without the coupling, neither edge is a threefold level that lies clear of the other bands, so no split-off energy is given.", "Spins at the valence edge: the band's two branches lie within 1 meV of each other. Near the zone-boundary point k = (0, 1, 0) they have no splitting that is linear in k, or one with a coefficient under 0.05 eV Å.", "Spins at the conduction edge: the band's two branches lie within 1 meV of each other. Near Γ they have no splitting that is linear in k, or one with a coefficient under 0.05 eV Å.", "The remaining notes are on the crystal's structure and ground state.", "Its volume ends 7% smaller than in the measured structure from which it began. The calculation leaves out thermal and zero-point expansion."]}, "run_times": {"this_property": ["r²SCAN single point (64 atoms, 20 k-points): 41 s on 4 vCPUs (Intel Xeon).", "r²SCAN single point (64 atoms, 72 k-points): 27 s on 16 vCPUs (Intel Xeon).", "r²SCAN single point with band energies, 2 runs (64 atoms, 20 k-points): 7 s (bands at 8 k-points) and 13 s (bands at 39 k-points) on 16 vCPUs (AMD EPYC).", "r²SCAN+SOC single point with band energies (64 atoms, 20 k-points, with a search for the band edges over many further k-points): 77 s on 16 vCPUs (AMD EPYC).", "Together these used 36 vCPU-minutes."]}}